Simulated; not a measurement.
{"formula": "Mg8Zn2Ga3", "space_group": "Cmmm", "property": "electric field gradients and quadrupole couplings", "method": {"name": "r²SCAN", "program": "dft", "known_error": "In our tests on 74 crystals, 83 quadrupole couplings of various elements lay typically 10% from the measured ones, and within 25% four times in five, though small ones can be far off."}, "notes": ["The gradients are for atoms at rest. Vzz is the tensor's principal value of largest size. A coupling is the size of eQVzz/h, for the isotope's tabulated quadrupole moment Q (Stone, IAEA, INDC(NDS)-0833, 2021). A site's number counts its element's sites in the structure's order."], "caution": "Some of these results are doubtful; see the notes after them.", "structure": {"cell": {"a": 9.212, "b": 12.796, "c": 4.627}, "sites": [["Mg", "4i", 0, 0.1292, 0], ["Mg", "4i", 0, 0.37, 0], ["Mg", "8q", 0.2403, 0.1281, 0.5], ["Zn", "4j", 0, 0.2552, 0.5], ["Ga", "2c", 0.5, 0, 0.5], ["Ga", "4g", 0.2456, 0, 0]], "relaxed_in": "r²SCAN", "starting_structure": "a calculated one from the Alexandria database"}, "values": {"sites": {"Mg1": {"Vzz_1e21_V_per_m2": 0.15, "asymmetry": 0.29, "isotope": "25Mg", "quadrupole_coupling_size_MHz": 0.727, "highest_NQR_line_MHz": 0.215}, "Mg2": {"Vzz_1e21_V_per_m2": 0.6, "asymmetry": 0.01, "isotope": "25Mg", "quadrupole_coupling_size_MHz": 2.9, "highest_NQR_line_MHz": 0.871}, "Mg3": {"Vzz_1e21_V_per_m2": -0.43, "asymmetry": 0.02, "isotope": "25Mg", "quadrupole_coupling_size_MHz": 2.08, "highest_NQR_line_MHz": 0.623}, "Zn": {"Vzz_1e21_V_per_m2": 2.59, "asymmetry": 0.1, "isotope": "67Zn", "quadrupole_coupling_size_MHz": 7.64, "highest_NQR_line_MHz": 2.29}, "Ga1": {"Vzz_1e21_V_per_m2": -2.71, "asymmetry": 0.38, "Vzz_axis": "along b (towards a neighbouring Zn)", "isotope": "69Ga", "quadrupole_coupling_size_MHz": 11.2, "highest_NQR_line_MHz": 5.75}, "Ga2": {"Vzz_1e21_V_per_m2": -2.56, "asymmetry": 0.2, "Vzz_axis": "along b", "isotope": "69Ga", "quadrupole_coupling_size_MHz": 10.6, "highest_NQR_line_MHz": 5.33}}}, "ground_state": {"method": "r²SCAN", "program": "dft", "energy_above_hull_meV_per_atom": 104, "magnetic_order": "none"}, "notes_on_the_results": {"notes": ["At Ga2, a coarser mesh of k-points changes the gradient by 8%.", "By Löwdin's projections, Ga1's p orbital along the axis of Vzz holds 1.22 electrons, and the two across it 0.91 each on average; Ga2's p orbital along the axis of Vzz holds 1.31 electrons, and the two across it 1.15 each on average. These counts move charge from anions to cations, so they compare only between sites with like neighbours, and to about 0.03 electron. In our tests such counts followed large changes of a gradient, but not always those of about 10%.", "At Mg1, Mg2, Mg3 and Zn, a coarser mesh of k-points may change the gradient by up to a quarter, or by 0.04 × 10²¹ V/m² where it is small."]}, "run_times": {"this_property": ["r²SCAN single point with electric field gradients, 2 runs (13 atoms): 6 s (336 k-points) and 10 s (704 k-points) on 16 vCPUs (AMD EPYC).", "r²SCAN single point (13 atoms, 336 k-points): 18 s on 16 vCPUs (Intel Xeon).", "Together these used 9.1 vCPU-minutes."]}}